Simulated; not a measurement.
{"formula": "ScNi3Zn9", "space_group": "C2/m", "property": "plasma frequency and Fermi velocity", "method": {"name": "r²SCAN", "program": "The DFT code and BoltzTraP2 26.3.1", "known_error": "In our tests on 28 metals, its plasma frequencies missed the measured ones by 13% in the median and were mostly too high, most of all in the magnets Fe and FeSn, at 1.7 and 2.6 times the measured."}, "notes": ["BoltzTraP2 interpolated the bands from 2529 irreducible k-points. The sums over the Fermi surface are at 300 K, without spin–orbit coupling. The plasma frequency is Drude's, unscreened. All electrons are taken to have one mean free path λ, which isn't calculated. Correlations that make electrons heavier are left out."], "structure": {"cell": {"a": 4.942, "b": 11.978, "c": 6.446, "beta": 111.7}, "sites": [["Sc", "2a", 0, 0, 0], ["Ni", "2c", 0, 0, 0.5], ["Ni", "4e", 0.25, 0.25, 0], ["Zn", "2d", 0, 0.5, 0.5], ["Zn", "8j", 0.1102, 0.3899, 0.2133], ["Zn", "8j", 0.1535, 0.1739, 0.3351]], "relaxed_in": "r²SCAN", "starting_structure": "a calculated one from the Alexandria database"}, "values": {"plasma_frequency_eV": 4.09, "rms_fermi_velocity_1e5_m_per_s": 4.84, "resistivity_times_mean_free_path_1e-16_ohm_m2": 15.1, "lowest_plasma_frequency_eV": 3.65, "highest_plasma_frequency_eV": 4.48, "resistivity_times_mean_free_path_along_best_axis_1e-16_ohm_m2": 13.1, "resistivity_times_mean_free_path_along_worst_axis_1e-16_ohm_m2": 17.6}, "ground_state": {"method": "r²SCAN", "program": "dft", "energy_above_hull_meV_per_atom": 1, "magnetic_order": "none"}, "notes_on_the_results": {"notes": ["The plasma frequency is 4.48 eV at 5° from c, 4.11 along b and 3.65 at 5° from the normal to the bc plane, with a root mean square of 4.09. On their own k-mesh, these sums have 0.37 states per eV and atom at the Fermi level.", "The resistivity times λ is 13.1 × 10⁻¹⁶ Ω m² at 7° from c, 15.2 along b and 17.6 at 7° from the normal to the bc plane, with a harmonic mean of 15.1."]}, "run_times": {"this_property": ["r²SCAN single point with band energies, 8 runs (13 atoms, 288 k-points): from 15 s (bands at 138 k-points) to 49 s (bands at 1,264 k-points) on 16 vCPUs (AMD EPYC), summing to 4.0 min.", "BoltzTraP2, band interpolation and Boltzmann transport, 4 runs (13 atoms, 8 bands): from 4 s (138 irreducible k-points) to 27 s (2,529 irreducible k-points) on 4 vCPUs (AMD EPYC), summing to 41 s.", "Together these used 67 vCPU-minutes."]}}